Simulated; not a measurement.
{"series": "the step H in the O vacancy → the vacancy + H on a nearby anion, in a cell of charge +1, at the O vacancy of amorphous Al₂O₃ in a stack of Al₂O₃ on As-terminated In₀.₅Ga₀.₅As(001), by its depth at interface 1, the upper As-terminated (001) face of In₀.₅Ga₀.₅As under Al₂O₃", "what_changes": "its depth, and with it the local bonds and strain, which differ from site to site", "about": "These values are gathered from the members' own records, and the series may have further members that aren't given here. A pair of members is compared in the methods that have both. The methods disagree on it if two put it in opposite orders, each by more than any stated margin, and it's otherwise too close to tell if one is within that margin. Signs are counted likewise. A percentage is null where the mean size is within the margin. Agreement between methods doesn't show that they're right.", "quantities": [{"quantity": "the barrier from the start, in eV", "methods_and_checks": ["Plane-wave PAW DFT, with waves that fade out about a cutoff of 510 eV and end at 561, the one k-point (¼, ¼, ¼) and 0.01 eV of Gaussian smearing. A learned potential proposed each route, and r²SCAN and HSE06 each relaxed its ends and its elastic band, unless a member's note says otherwise. The other hybrids are single points on HSE06's path, and the other functionals on r²SCAN's. Each member has its own lowest route, so the partner atoms can differ, as well as what the series changes. A route has a start and an end. Each is this route's own local minimum, with the reactants or the products side by side, and their lowest form can lie well under it. Against 10 measured activation energies of H₂'s reaction with dangling bonds and of the H's loss, with zero-point terms, HSE06 was 0.35 eV off on average (16% of their size). That missed our marks, but beat predicting no change between like cases. The others' mean misses were: HISS 0.36 eV (17%), r²SCAN 0.39 eV (18%). At the Si and Ge of a channel, its barriers counted from H₂ in the gas were on average 0.33 eV too low (21%), and its energies to free an H atom 0.48 eV too high (18%). Some of the measured barriers count from H₂ dissolved in the oxide, which could move that first error by 0.1 eV (6%) either way. Those are all in Si, SiGe, SiC or SiO₂, and no other material's, passivant's or step's energy was checked. On Al₂O₃ on As-terminated In₀.₅Ga₀.₅As(001): Its faces' As was allowed to bond to the film's metal but not to O, which sets a large dipole. Seven As atoms there are threefold. In HSE06 the film's bands, and probably its defects' levels with them, lie 1.7 eV lower against the channel than on a cation-terminated (001) face, and the barrier for electrons is 1.1 eV in place of 2.8. Measured barriers are nearer the latter."], "members": [{"member": "at a depth of 1.0 Å (O246, which was bonded to three Al)", "note": "In HSE06 the path passes a well of at least 0.53 eV, so it is more than one step, and only one of its tops was climbed. In r²SCAN the path passes a well of at least 0.47 eV, so it is more than one step, and only one of its tops was climbed.", "HSE06": 2.02, "HISS": 2.22, "r²SCAN": 2.1}, {"member": "at a depth of 1.8 Å (O214, which was bonded to four Al)", "note": "In HSE06 and r²SCAN the program warned that an end may lie above its minimum, which would make the barrier from it too low. In HSE06 an atom over 5 Å away moves by over 0.4 Å between the ends, so the energies may include a change in the stack itself. In HSE06 the path passes a well of at least 0.25 eV, so it is more than one step, and only one of its tops was climbed. In HSE06 the path dips at least 0.20 eV under its end on that side of the top, so the barrier from that dip is higher. In r²SCAN the path passes a well of at least 0.45 eV, so it is more than one step, and only one of its tops was climbed. In r²SCAN the path dips at least 0.40 eV under its end on that side of the top, so the barrier from that dip is higher. The two paths differ in whether O137–Al138 and O139–Al190 change, so some of the functionals' spread may come from that.", "HSE06": 1.28, "HISS": 1.49, "r²SCAN": 1.24}, {"member": "at a depth of 5.2 Å (O140, which was bonded to three Al)", "note": "In r²SCAN another route's end, with the products placed otherwise, lies 0.08 eV under this one's, so the barrier from there is that much higher.", "HSE06": 3.16, "HISS": 3.48, "r²SCAN": 3.21}], "agreement": {"margin": 0.05, "all methods": {"on_each_member's_sign": {"agree": 3, "disagree": 0}, "on_each_pair's_order": {"agree": 3, "disagree": 0}}, "HISS against HSE06": {"on_each_member's_sign": {"agree": 3, "disagree": 0}, "on_each_pair's_order": {"agree": 3, "disagree": 0}, "mean_difference": 0.243, "mean_absolute_difference_as_percent_of_the_mean_size": 11.3, "mean_absolute_difference_in_changes_between_members_as_percent_of_their_mean_size": 6.4}, "r²SCAN against HSE06": {"on_each_member's_sign": {"agree": 3, "disagree": 0}, "on_each_pair's_order": {"agree": 3, "disagree": 0}, "mean_difference": 0.03, "mean_absolute_difference_as_percent_of_the_mean_size": 2.6, "mean_absolute_difference_in_changes_between_members_as_percent_of_their_mean_size": 6.4}}}, {"quantity": "the reverse barrier, in eV", "methods_and_checks": ["Plane-wave PAW DFT, with waves that fade out about a cutoff of 510 eV and end at 561, the one k-point (¼, ¼, ¼) and 0.01 eV of Gaussian smearing. A learned potential proposed each route, and r²SCAN and HSE06 each relaxed its ends and its elastic band, unless a member's note says otherwise. The other hybrids are single points on HSE06's path, and the other functionals on r²SCAN's. Each member has its own lowest route, so the partner atoms can differ, as well as what the series changes. A route has a start and an end. Each is this route's own local minimum, with the reactants or the products side by side, and their lowest form can lie well under it. Against 10 measured activation energies of H₂'s reaction with dangling bonds and of the H's loss, with zero-point terms, HSE06 was 0.35 eV off on average (16% of their size). That missed our marks, but beat predicting no change between like cases. The others' mean misses were: HISS 0.36 eV (17%), r²SCAN 0.39 eV (18%). At the Si and Ge of a channel, its barriers counted from H₂ in the gas were on average 0.33 eV too low (21%), and its energies to free an H atom 0.48 eV too high (18%). Some of the measured barriers count from H₂ dissolved in the oxide, which could move that first error by 0.1 eV (6%) either way. Those are all in Si, SiGe, SiC or SiO₂, and no other material's, passivant's or step's energy was checked. On Al₂O₃ on As-terminated In₀.₅Ga₀.₅As(001): Its faces' As was allowed to bond to the film's metal but not to O, which sets a large dipole. Seven As atoms there are threefold. In HSE06 the film's bands, and probably its defects' levels with them, lie 1.7 eV lower against the channel than on a cation-terminated (001) face, and the barrier for electrons is 1.1 eV in place of 2.8. Measured barriers are nearer the latter."], "members": [{"member": "at a depth of 1.0 Å (O246, which was bonded to three Al)", "note": "In HSE06 the path passes a well of at least 0.53 eV, so it is more than one step, and only one of its tops was climbed. In r²SCAN the path passes a well of at least 0.47 eV, so it is more than one step, and only one of its tops was climbed.", "HSE06": 0.54, "HISS": 0.58, "r²SCAN": 0.43}, {"member": "at a depth of 1.8 Å (O214, which was bonded to four Al)", "note": "In HSE06 and r²SCAN the program warned that an end may lie above its minimum, which would make the barrier from it too low. In HSE06 an atom over 5 Å away moves by over 0.4 Å between the ends, so the energies may include a change in the stack itself. In HSE06 the path passes a well of at least 0.25 eV, so it is more than one step, and only one of its tops was climbed. In HSE06 the path dips at least 0.20 eV under its end on that side of the top, so the barrier from that dip is higher. In r²SCAN the path passes a well of at least 0.45 eV, so it is more than one step, and only one of its tops was climbed. In r²SCAN the path dips at least 0.40 eV under its end on that side of the top, so the barrier from that dip is higher. The two paths differ in whether O137–Al138 and O139–Al190 change, so some of the functionals' spread may come from that.", "HSE06": 0.64, "HISS": 0.72, "r²SCAN": 0.46}, {"member": "at a depth of 5.2 Å (O140, which was bonded to three Al)", "note": "In r²SCAN another route's end, with the products placed otherwise, lies 0.08 eV under this one's, so the barrier from there is that much higher.", "HSE06": 0.21, "HISS": 0.26, "r²SCAN": 0.14}], "agreement": {"margin": 0.05, "all methods": {"on_each_member's_sign": {"agree": 3, "disagree": 0}, "on_each_pair's_order": {"agree": 2, "disagree": 0, "too_close_to_tell": 1}}, "HISS against HSE06": {"on_each_member's_sign": {"agree": 3, "disagree": 0}, "on_each_pair's_order": {"agree": 3, "disagree": 0}, "mean_difference": 0.0567, "mean_absolute_difference_as_percent_of_the_mean_size": 12.2, "mean_absolute_difference_in_changes_between_members_as_percent_of_their_mean_size": 9.3}, "r²SCAN against HSE06": {"on_each_member's_sign": {"agree": 3, "disagree": 0}, "on_each_pair's_order": {"agree": 2, "disagree": 0, "too_close_to_tell": 1}, "mean_difference": -0.12, "mean_absolute_difference_as_percent_of_the_mean_size": 25.9, "mean_absolute_difference_in_changes_between_members_as_percent_of_their_mean_size": 25.6}}}, {"quantity": "the reaction energy, in eV", "methods_and_checks": ["Plane-wave PAW DFT, with waves that fade out about a cutoff of 510 eV and end at 561, the one k-point (¼, ¼, ¼) and 0.01 eV of Gaussian smearing. A learned potential proposed each route, and r²SCAN and HSE06 each relaxed its ends and its elastic band, unless a member's note says otherwise. The other hybrids are single points on HSE06's path, and the other functionals on r²SCAN's. Each member has its own lowest route, so the partner atoms can differ, as well as what the series changes. A route has a start and an end. Each is this route's own local minimum, with the reactants or the products side by side, and their lowest form can lie well under it. Against 10 measured activation energies of H₂'s reaction with dangling bonds and of the H's loss, with zero-point terms, HSE06 was 0.35 eV off on average (16% of their size). That missed our marks, but beat predicting no change between like cases. The others' mean misses were: HISS 0.36 eV (17%), r²SCAN 0.39 eV (18%). At the Si and Ge of a channel, its barriers counted from H₂ in the gas were on average 0.33 eV too low (21%), and its energies to free an H atom 0.48 eV too high (18%). Some of the measured barriers count from H₂ dissolved in the oxide, which could move that first error by 0.1 eV (6%) either way. Those are all in Si, SiGe, SiC or SiO₂, and no other material's, passivant's or step's energy was checked. On Al₂O₃ on As-terminated In₀.₅Ga₀.₅As(001): Its faces' As was allowed to bond to the film's metal but not to O, which sets a large dipole. Seven As atoms there are threefold. In HSE06 the film's bands, and probably its defects' levels with them, lie 1.7 eV lower against the channel than on a cation-terminated (001) face, and the barrier for electrons is 1.1 eV in place of 2.8. Measured barriers are nearer the latter."], "members": [{"member": "at a depth of 1.0 Å (O246, which was bonded to three Al)", "note": "In HSE06 the path passes a well of at least 0.53 eV, so it is more than one step, and only one of its tops was climbed. In r²SCAN the path passes a well of at least 0.47 eV, so it is more than one step, and only one of its tops was climbed.", "HSE06": 1.47, "HISS": 1.64, "r²SCAN": 1.68}, {"member": "at a depth of 1.8 Å (O214, which was bonded to four Al)", "note": "In HSE06 and r²SCAN the program warned that an end may lie above its minimum, which would make the barrier from it too low. In HSE06 an atom over 5 Å away moves by over 0.4 Å between the ends, so the energies may include a change in the stack itself. In HSE06 the path passes a well of at least 0.25 eV, so it is more than one step, and only one of its tops was climbed. In HSE06 the path dips at least 0.20 eV under its end on that side of the top, so the barrier from that dip is higher. In r²SCAN the path passes a well of at least 0.45 eV, so it is more than one step, and only one of its tops was climbed. In r²SCAN the path dips at least 0.40 eV under its end on that side of the top, so the barrier from that dip is higher. The two paths differ in whether O137–Al138 and O139–Al190 change, so some of the functionals' spread may come from that.", "HSE06": 0.64, "HISS": 0.78, "r²SCAN": 0.78}, {"member": "at a depth of 5.2 Å (O140, which was bonded to three Al)", "note": "In r²SCAN another route's end, with the products placed otherwise, lies 0.08 eV under this one's, so the barrier from there is that much higher.", "HSE06": 2.94, "HISS": 3.22, "r²SCAN": 3.07}], "agreement": {"margin": 0.05, "all methods": {"on_each_member's_sign": {"agree": 3, "disagree": 0}, "on_each_pair's_order": {"agree": 3, "disagree": 0}}, "HISS against HSE06": {"on_each_member's_sign": {"agree": 3, "disagree": 0}, "on_each_pair's_order": {"agree": 3, "disagree": 0}, "mean_difference": 0.197, "mean_absolute_difference_as_percent_of_the_mean_size": 11.7, "mean_absolute_difference_in_changes_between_members_as_percent_of_their_mean_size": 6.1}, "r²SCAN against HSE06": {"on_each_member's_sign": {"agree": 3, "disagree": 0}, "on_each_pair's_order": {"agree": 3, "disagree": 0}, "mean_difference": 0.16, "mean_absolute_difference_as_percent_of_the_mean_size": 9.5, "mean_absolute_difference_in_changes_between_members_as_percent_of_their_mean_size": 3.5}}}]}